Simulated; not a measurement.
{"what": "The passage of one Hf atom through monolayer 1H-WS₂ with a vacancy of one W and all its six S neighbours.", "series": ["Metals through monolayer 1H-WS₂ with a vacancy of one W and all its six S neighbours (the metal changes)", "Hf through openings in monolayer 1H-WS₂ (the opening changes)"], "method": "Plane-wave PAW DFT in our DFT code, with a smooth cutoff about 330 eV, Gaussian smearing of 0.01 eV, a dipole correction and a search for lower electronic states at each minimum and top. Structures, and every value that names no other method, are from r²SCAN+rVV10 on Γ alone, at its own lattice constant. The values of HSE06+rVV10, rev-vdW-DF2, RPBE are single points at those structures, and not their own minima or saddles. HSE06's rVV10 has our DFT code's own fitted damping. RPBE has no dispersion. Each value under energies includes the change that r²SCAN+rVV10 gave on a Γ-centred 3×3 k-mesh. The periodic cell is neutral, with one guest, and the sheet free-standing, with no substrate, metal film or field. Energies are static, with no zero-point or thermal terms, and with collinear spin and no spin–orbit coupling.", "search": "The learned potential PET-MAD-S 1.6 proposed the structures: it dropped the atom on up to ten spots of each face (or of one, where they're alike) and put it at 16 random places in the sheet, all within 3.8 Å of the defect's middle, and relaxed 1 way through, of which 1 had its minima relaxed in DFT. The minima and tops given here were then relaxed in r²SCAN+rVV10, with every atom free and the cell fixed, the tops by a climbing elastic band. The atom was also dropped into the widest channel in r²SCAN+rVV10 itself. The path is the lowest over all those hops, which may be joined through copies by symmetry. Hops that looked far lower than the highest weren't climbed. No path was tried on which the atom stays behind in place of one of the sheet's, so a lower route may exist.", "lab_check": "The barriers are unchecked, as we found no measured one for a metal's passage through a known opening. Against related measurements, mostly on supported sheets or bulk crystals, r²SCAN+rVV10 missed two of our marks. Taking a top under the free atom's energy plus 0.3 eV as passable, it gave 4 of 5 reported outcomes (3 of them inferred with DFT's help), but not the only one that was blocked, Au at bilayer silica. For K on graphene it gave a binding 46% (0.46 eV) stronger, and a height just over 7% lower, than those on graphite, against marks of 25% and 7%. It met our marks on 6 bond lengths in graphene's holes (1.2% off on average; 4 are EXAFS fits of N-doped carbon powders) and on adatoms' sites and magnetism (5 of 6 right, but not Co's site).", "known_errors": "The search can miss a lower path or minimum. A second one, with other random starts and twice the effort, moved 5 of 58 random cases' barriers by over 0.1 eV: one down by 0.4 eV (53%), and four up by 8 to 14%. Another learned potential led DFT to a barrier over 0.1 eV lower in 2 of 27 (by 4 to 5%), and to such a deeper minimum in 1 of 28 (by 7% of its binding). Cells about twice as large moved 10 barriers by 0.05 eV on average (1.5% of their mean, but 45% of the smallest), and their binding energies by up to 7%, though the cases that depend most on the k-mesh weren't among them. In 4 cases VASP, on the same structures, differed by up to 0.02 eV in the barrier (at most 8%) and up to 0.13 eV in the binding energy (29% of that one).", "definitions": "A minimum counts if the guest has pulled none of the sheet's atoms from its place and lies within 4.6 Å of the defect's axis, or else only where no other was found. A landing is the lowest such one that an atom dropped from that side relaxed into, which can lie within the sheet, or at which the proposed paths stopped at over 2.1 Å from the middle on that side, if the way from there has the same top. A barrier is the path's top over that landing, so it leaves out the energy to get away again afterwards. The binding energy is the free atom's and the empty sheet's, less that of the deepest minimum that counts, which needn't lie on the path. A height is over the sheet's middle plane, as that lies about the atom. The solid metal is hcp Hf.", "empty_sheet": {"cell": "W26S48", "unstrained_lattice_constant_A": 3.17, "faces_are_alike": true, "widest_straight_channel_radius_to_the_nuclei_A": 3.11, "cell_moment_muB": {"r²SCAN+rVV10": 4.0, "HSE06+rVV10": 4.0, "rev-vdW-DF2": 2.0, "RPBE": 4.0}, "highest_filled_and_lowest_empty_level_from_the_upper_vacuum_eV": {"r²SCAN+rVV10": [-5.6, -5.21], "HSE06+rVV10": [-5.9, -5.0]}, "about": "This is the lowest form that was found from starts near the plain cut. One whose atoms have hopped to other sites could be lower.", "largest_move_as_the_opening_relaxed_A": 0.34}, "free_atom_moment_muB": {"r²SCAN+rVV10": 2.0, "HSE06+rVV10": 2.0, "rev-vdW-DF2": 2.0, "RPBE": 2.0}, "outcome": "In r²SCAN+rVV10 the opening holds the atom 7.2 eV more tightly than the perfect sheet does, so getting away costs more than passing.", "energies": {"barrier_from_above_eV": {"r²SCAN+rVV10": 0.26, "HSE06+rVV10": 0.21, "rev-vdW-DF2": 0.19, "RPBE": 0.26}, "binding_energy_eV": {"r²SCAN+rVV10": 9.41, "HSE06+rVV10": 9.41, "rev-vdW-DF2": 9.27, "RPBE": 8.66}, "top_over_the_free_atom_eV": {"r²SCAN+rVV10": -9.15, "HSE06+rVV10": -9.2, "rev-vdW-DF2": -9.08, "RPBE": -8.4}, "deepest_minimum_over_the_solid_metal_eV": {"r²SCAN+rVV10": -2.73}, "top_over_the_solid_metal_eV": {"r²SCAN+rVV10": -2.46}, "deepest_minimum_over_an_adatom_on_the_perfect_sheet_eV": {"r²SCAN+rVV10": -7.25, "HSE06+rVV10": -7.42, "rev-vdW-DF2": -7.25, "RPBE": -7.33}, "top_over_an_adatom_on_the_perfect_sheet_eV": {"r²SCAN+rVV10": -6.98, "HSE06+rVV10": -7.21, "rev-vdW-DF2": -7.06, "RPBE": -7.07}}, "agreement": {"barrier_from_above": "The 4 functionals span 0.07 eV (27% of r²SCAN+rVV10's value), and agree on the sign.", "binding_energy": "The 4 functionals span 0.75 eV (8% of r²SCAN+rVV10's value), and agree on the sign.", "top_over_the_free_atom": "The 4 functionals span 0.80 eV (9% of r²SCAN+rVV10's value), and agree on the sign."}, "landing_from_above": {"height_A": 0.73, "nearest_neighbours_A": {"W": [3.07, 3.07, 3.07, 3.07, 3.08, 3.08]}, "guest_hirshfeld_moment_muB": 0.05, "guest_bader_charge_e": 1.37, "largest_move_of_a_sheet_atom_A": 0.18, "cell_moment_muB": {"r²SCAN+rVV10": 2.0, "HSE06+rVV10": 2.0, "rev-vdW-DF2": 2.0, "RPBE": 2.0}, "highest_filled_and_lowest_empty_level_from_the_upper_vacuum_eV": {"r²SCAN+rVV10": [-5.59, -5.32], "HSE06+rVV10": [-5.75, -5.29]}}, "top_of_the_path": {"height_A": -0.0, "nearest_neighbours_A": {"W": [3.02, 3.02, 3.02, 3.02, 3.02, 3.02]}, "guest_hirshfeld_moment_muB": 0.31, "guest_bader_charge_e": 1.28, "largest_move_of_a_sheet_atom_A": 0.14, "cell_moment_muB": {"r²SCAN+rVV10": 2.0, "HSE06+rVV10": 2.0, "rev-vdW-DF2": 2.0, "RPBE": 2.0}, "highest_filled_and_lowest_empty_level_from_the_upper_vacuum_eV": {"r²SCAN+rVV10": [-5.76, -5.63], "HSE06+rVV10": [-5.99, -5.6]}, "energy_of_bending_the_sheet_alone_eV": 0.4}, "path": {"about": "From above to below, in r²SCAN+rVV10, without the finer mesh. Energies count from the landing from above, and the images' include the smearing's entropy.", "steps": [{"minimum_eV": 0.0, "height_A": 0.73, "nearest_neighbours_A": {"W": [3.07, 3.07, 3.07, 3.07, 3.08, 3.08]}}, {"hop": "climbed", "top_eV": 0.29, "images_height_A": [0.73, 0.42, -0.0, -0.36, -0.73], "images_eV": [0.0, 0.15, 0.29, 0.21, 0.0], "images_cell_moment_muB": [2.0, 2.0, 2.0, 2.0, 2.0]}, {"minimum_eV": 0.0, "height_A": -0.73, "nearest_neighbours_A": {"W": [3.07, 3.07, 3.07, 3.07, 3.08, 3.08]}}], "crosses_this_far_from_the_axis_A": 0.0}, "structures": {"about": "Cartesian positions in Å, from r²SCAN+rVV10, of the guest and of 24 of the sheet's atoms about its way.", "cell": [[14.265, 8.236, 0.0], [-14.265, 8.236, 0.0], [0.0, 0.0, 17.0]], "empty": ["W 3.11 -0.20 0.00", "S 4.69 -0.93 1.57", "S 4.69 -0.93 -1.57", "S -2.88 1.66 1.50", "S -2.88 1.66 -1.50", "W -1.35 2.82 0.00", "S -1.54 4.54 1.58", "S -1.54 4.54 -1.58", "W 1.37 2.82 0.00", "S 2.90 1.68 1.51", "S 2.90 1.68 -1.51", "S 1.55 4.55 1.58", "S 1.55 4.55 -1.58", "W -1.76 -2.60 0.00", "S -0.01 -3.35 1.51", "S -0.01 -3.35 -1.51", "W 1.73 -2.59 0.00", "S 3.15 -3.60 1.57", "S 3.15 -3.60 -1.57", "S -3.16 -3.61 1.58", "S -3.16 -3.61 -1.58", "S -4.70 -0.94 1.58", "S -4.70 -0.94 -1.58", "W -3.11 -0.24 0.00"], "landing_from_above": ["Hf 0.00 0.00 0.71", "W 2.98 -0.14 -0.03", "S 4.63 -0.90 1.54", "S 4.65 -0.90 -1.57", "S -2.83 1.64 1.57", "S -2.95 1.71 -1.56", "W -1.37 2.65 -0.03", "S -1.54 4.46 1.54", "S -1.54 4.48 -1.57", "W 1.37 2.65 -0.03", "S 2.83 1.64 1.57", "S 2.95 1.71 -1.56", "S 1.54 4.46 1.54", "S 1.54 4.48 -1.57", "W -1.61 -2.51 -0.03", "S 0.00 -3.27 1.58", "S 0.00 -3.41 -1.56", "W 1.61 -2.51 -0.03", "S 3.09 -3.56 1.54", "S 3.11 -3.57 -1.57", "S -3.09 -3.56 1.54", "S -3.11 -3.57 -1.57", "S -4.63 -0.90 1.54", "S -4.65 -0.90 -1.57", "W -2.98 -0.14 -0.03"], "top_of_the_path": ["Hf 0.00 0.00 0.00", "W 3.01 -0.16 0.00", "S 4.65 -0.92 1.56", "S 4.65 -0.92 -1.56", "S -2.91 1.68 1.55", "S -2.91 1.68 -1.55", "W -1.37 2.69 0.00", "S -1.53 4.48 1.56", "S -1.53 4.49 -1.56", "W 1.37 2.69 0.00", "S 2.91 1.68 1.55", "S 2.91 1.68 -1.55", "S 1.53 4.48 1.56", "S 1.53 4.48 -1.56", "W -1.65 -2.53 0.00", "S 0.00 -3.36 1.55", "S 0.00 -3.36 -1.55", "W 1.65 -2.53 0.00", "S 3.12 -3.57 1.56", "S 3.12 -3.57 -1.56", "S -3.12 -3.57 1.56", "S -3.12 -3.57 -1.56", "S -4.65 -0.92 1.56", "S -4.65 -0.92 -1.56", "W -3.01 -0.16 0.00"]}, "run_times": ["relaxation with r²SCAN+rVV10 in our DFT code (3 atoms): 5 s on 8 vCPUs (AMD EPYC).", "starting structures, relaxed by the learned potential PET-MAD-S 1.6 (74 atoms): 61 s on 4 vCPUs (AMD EPYC).", "r²SCAN+rVV10 relaxations in our DFT code, with searches for lower electronic states, 22 runs (74 to 75 atoms): 188 to 1,936 s each on 16 vCPUs (AMD EPYC, Intel Xeon).", "a search for resting places and paths, by the learned potential PET-MAD-S 1.6 (75 atoms): 123 s on 8 vCPUs (Intel Xeon).", "r²SCAN+rVV10 climbing elastic band in our DFT code, with a search for lower electronic states at its top (75 atoms): 640 s on 16 vCPUs (AMD EPYC).", "single points in our DFT code, with searches for lower electronic states, by r²SCAN+rVV10, rev-vdW-DF2, RPBE, 4 runs (1 to 75 atoms): 61 to 956 s each on 16 vCPUs (AMD EPYC).", "HSE06+rVV10 single point in our DFT code, started from r²SCAN+rVV10's, with searches for lower electronic states, 2 runs (75 atoms): 41 to 49 s each on one H100.", "single points in our DFT code, with searches for lower electronic states, by r²SCAN+rVV10 (74 atoms): 235 s on 16 vCPUs (AMD EPYC).", "HSE06+rVV10 single point in our DFT code, started from r²SCAN+rVV10's, with searches for lower electronic states, 2 runs (1 to 74 atoms): 17 to 67 s each on one H200.", "r²SCAN+rVV10 relaxation of the solid metal in our DFT code (2 atoms): 21 s on 8 vCPUs (AMD EPYC)."]}